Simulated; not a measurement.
{"formula": "Ba6RhF", "space_group": "C2/m", "property": "orbital make-up of the electronic states", "method": {"name": "r²SCAN+rVV10, with Löwdin's projections of the states", "program": "our DFT code", "known_error": "In our tests on 61 crystals, our DFT code and VASP agreed within 0.05 eV on a centre and 1 point on a share nine times in ten, but another choice of orbitals often changes a share by 10 to 60% of itself, and typically moves a centre by 0.1 eV, or by 0.3 for an early metal's d and 0.7 for a metal's p."}, "notes": ["Our DFT code projects the states on free atoms' orbitals, made orthogonal by Löwdin's method, and our own script averages over energy, so counts and shares are approximate.", "A shell's centre is the mean energy of the middle 80% of its filled states, over all its element's atoms, and its marks are the means around their 10% and 90% points. Its count includes its share of the bonds, so a formally empty shell has one too.", "What a shell has below the lowest energy that is counted, as in the 2s bands of N, O and F, is left out, so its count can be short.", "Energies are from the Fermi level, and states are counted down to −12 eV, or −17 for Ba 5p. A shell may have gaps between its marks, so its centre is a mean and needn't be a level. Weight in a distant band can pull a mark far out, and the centre too.", "Densities of states are of both spins, and are converged to about 5%, except beside narrow peaks and in dips. Those at the Fermi level are averaged over about 0.1 eV, so beside a steep edge they take in its tail.", "The rest of the states lies in shells that aren't named, such as most elements' outer s, or in no orbital, as between the atoms. Most metals' empty p shells aren't projected on, so their neighbours' counts and shares take in part of that weight.", "The empty d shell of Ba is projected on for the shares, and not for the counts.", "The d shell of Ba is wide enough to take in part of the neighbours' states, so its weight at the Fermi level can be too high.", "These states are calculated without spin–orbit coupling, which would split Ba 5p."], "caution": "The crystal's structure or ground state is in some doubt; see the notes after the results.", "values": {"filled_shells": {"Ba 5p": {"electrons_per_atom": 6.0, "centre_eV": -14.43, "lower_mark_eV": -14.7, "upper_mark_eV": -14.2}, "Rh 4d": {"electrons_per_atom": 9.0, "centre_eV": -2.12, "lower_mark_eV": -2.3, "upper_mark_eV": -1.9}, "F 2p": {"electrons_per_atom": 5.8, "centre_eV": -6.78, "lower_mark_eV": -6.8, "upper_mark_eV": -6.7}}, "states_at_the_fermi_level_per_eV_per_atom": 0.68, "mean_states_per_eV_per_atom_in_ranges_from_the_fermi_level": {"−1.5 to 0 eV": 0.67, "−0.3 to 0 eV": 0.7, "0 to 0.3 eV": 0.74, "0 to 1.5 eV": 1.28}, "shares_at_the_fermi_level_percent": {"Ba 5d": 77, "Rh 4d": 1, "the rest": 21}, "states_at_the_fermi_level_per_eV_per_atom_of_its_element": {"Ba 5d": 0.7, "Rh 4d": 0.058, "F 2p": 0.026}}, "structure": {"cell": {"a": 7.704, "b": 13.195, "c": 7.678, "beta": 111.8}, "sites": [["Ba", "4i", 0.2392, 0, 0.7549], ["Ba", "8j", 0.238, 0.3483, 0.7422], ["Rh", "2a", 0, 0, 0], ["F", "2d", 0, 0.5, 0.5]], "relaxed_in": "r²SCAN+rVV10", "starting_structure": "a calculated one from the Alexandria database"}, "ground_state": {"method": "r²SCAN+rVV10", "program": "our DFT code", "energy_above_hull_meV_per_atom": 83, "magnetic_order": "ferromagnetic"}, "notes_on_the_results": {"notes": ["Within 1.5 eV of the Fermi level the density of states, per eV and atom and averaged over about 0.1 eV, is highest (1.74) at +1.40 eV. Within 1.5 eV of the Fermi level it is lowest (0.061) at the lower end of that range.", "The remaining notes are on the crystal's structure and ground state.", "DFT often gives a metal weak moments that the real one lacks, so this one's may not be real."]}, "run_times": {"this_property": ["Our DFT code, r²SCAN+rVV10 single point with density of states, 2 runs (8 atoms, 180 k-points, 1,089-point k-mesh for the density of states, spin-polarised): 12 min each on 16 vCPUs (Intel Xeon).", "Our DFT code, r²SCAN+rVV10 single point with density of states, 2 runs (8 atoms, 648 k-points, 1,089-point k-mesh for the density of states, spin-polarised): 4.5 to 9.5 min each on 32 vCPUs.", "Our DFT code, r²SCAN+rVV10 single point with density of states, with its SCF unconverged, 2 runs (8 atoms, 648 k-points, 1,089-point k-mesh for the density of states, spin-polarised): 7.6 to 9.2 min each on 16 vCPUs.", "Together these used 18 vCPU-hours.", "Of these, the runs added for the analysis of the shells (methods run: r²SCAN+rVV10) used 7.6 vCPU-hours.", "Of these, the runs added for the analysis of the Fermi level (methods run: r²SCAN+rVV10) used 11 vCPU-hours.", "A calculation may also rest on runs that weren't added for it."]}}